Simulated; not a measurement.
{"formula": "LiCeTeSe", "space_group": "R3m", "property": "magnetic ground state among collinear orders", "method": {"name": "r²SCAN+rVV10", "program": "dft", "known_error": "On compounds of Ce, Yb and the actinides in our tests, it told rightly whether a magnet has a net moment or is an antiferromagnet in 29 of 41, and gave moments to 30 of 43 that have no magnetic order. Its competing phases and elements may have used any of our builds. Put on one zero, their energies agreed within 0.13 meV per atom in nine of ten, but about one magnetic run in fifty ended in another state."}, "notes": ["The moments are spins alone, and a site's is that within a sphere whose radius is about 0.4 of its atom's shortest bond.", "The values with spin–orbit coupling rest on a further run, with no atom moved and the spins started along c. All the others leave it out. A small change in Ce's spin doesn't show that the coupling matters little.", "r²SCAN leaves the 4f electron of trivalent Ce at the Fermi level, which can make an insulator a metal. A partly filled 4f shell has several states in r²SCAN, and a calculation can end in one that is up to 0.1 eV per atom above the lowest.", "The nearest spins form triangles, whose three spins can't all be opposed. So a non-collinear order, which this search leaves out, may be lower.", "The moment on Ce is the spin alone, without the orbital moment, which opposes the spin and is usually larger."], "caution": "Some of these results are doubtful; see the notes after them.", "structure": {"cell": {"a": 4.372, "c": 20.164}, "sites": [["Li", "3a", 0, 0, 0], ["Ce", "3a", 0, 0, 0.4924], ["Te", "3a", 0, 0, 0.2557], ["Se", "3a", 0, 0, 0.7489]], "relaxed_in": "r²SCAN+rVV10", "starting_structure": "a calculated one from the Alexandria database"}, "values": {"magnetic_order": "antiferromagnetic", "kind_of_order_is_decided_in_this_method": false, "net_moment_μB_per_formula_unit": 0.0, "site_moments_μB": {"Ce": [1.02, -1.02]}, "with_spin_orbit": {"sizes_of_spin_moments_μB": {"Ce": 1.01}}, "without_it_on_the_same_k_points": {"sizes_of_spin_moments_μB": {"Ce": 1.02}}, "list_of_orders": [{"order": "the ground state's order (spins opposed in 2/3 of the Ce–Ce pairs at 4.37 Å and 1/3 at 7.18 Å)", "energy_meV_per_magnetic_atom": -0.6}, {"order": "spins opposed in none of the Ce–Ce pairs at 4.37 Å and all at 7.18 Å", "energy_meV_per_magnetic_atom": -0.1}, {"order": "parallel spins", "energy_meV_per_magnetic_atom": 0}, {"order": "spins opposed in 2/3 of the Ce–Ce pairs at 4.37 Å and 2/3 at 7.18 Å", "energy_meV_per_magnetic_atom": 1.0}]}, "ground_state": {"method": "r²SCAN+rVV10", "program": "dft", "energy_above_hull_meV_per_atom": 26}, "notes_on_the_results": {"notes": ["By their coarse meshes of k-points, the list's energies can be several meV off.", "The magnetic order is undecided, since the lowest states are too close to rank with confidence. One of them has a net moment of 1.0 μB per formula unit, and the values are for another. Spins are opposed in 2/3 of the Ce–Ce pairs at 4.37 Å. The spins form alternating (101) layers, 3.7 Å apart.", "This is the lowest state found from five collinear starts. The list's distances and energies, per Ce, are from rougher runs with fewer k-points, on the structure relaxed from parallel spins. With the two compared states relaxed and with the full k-points, this state lies 0.7 meV per Ce below parallel spins. The gap depends on the order: in r²SCAN+rVV10 and on the same k-points, another state, with a net moment of 1.0 μB per formula unit, has a gap that is 0.10 eV narrower. The list leaves out the state without moments, which lies at +630.", "Beside the open 4f shell of trivalent Ce, the gap in r²SCAN+rVV10 usually opens at the 4f levels, and one of this size was typically a third of HSE06's in our tests."]}}